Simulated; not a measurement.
{"formula": "SnGeF6", "space_group": "C2/m", "property": "Bader charges", "method": {"name": "r²SCAN, with Bader's analysis of the density", "program": "our DFT code", "known_error": "In our tests on over 100 crystals, our DFT code's and VASP's mean charges of an element differed by 0.01 e in the median, and by about 0.3 e at most, in perchlorates, where our DFT code's match a calculation with all the electrons."}, "notes": ["A Bader charge is not an oxidation state: in a salt it's usually smaller, and in an alloy it also counts how the atoms share the space.", "Our own script averages the atoms' charges, and gives any maximum of the density on a bond between two like atoms of a non-metal or metalloid to those atoms.", "The values leave out spin–orbit coupling.", "The remaining notes are on the crystal's structure and ground state.", "The gap of a halide in r²SCAN is typically 25 to 35% too narrow, by our tests."], "structure": {"cell": {"a": 6.74, "b": 6.614, "c": 5.008, "beta": 109.04}, "sites": [["Sn", "2a", 0, 0, 0], ["Ge", "2d", 0, 0.5, 0.5], ["F", "4i", 0.2358, 0, 0.5089], ["F", "8j", 0.0808, 0.3108, 0.7749]], "relaxed_in": "r²SCAN", "starting_structure": "a calculated one from the Open Quantum Materials Database"}, "values": {"mean_charges_e": {"Sn": 1.75, "Ge": 2.8, "F": -0.76}, "mean_basin_volumes_Å3": {"Sn": 19.1, "Ge": 5.4, "F": 13.5}}, "ground_state": {"method": "r²SCAN", "program": "our DFT code", "energy_above_hull_meV_per_atom": 38, "magnetic_order": "none"}, "notes_on_the_results": {"notes": ["The remaining notes are on the crystal's structure and ground state.", "The crystal lies 38 meV per atom above another structure of this formula, one from Alexandria in space group C2/c."]}, "run_times": {"this_property": ["Our DFT code, r²SCAN single point with Bader charges (8 atoms, 360 k-points): 12 s on 4 vCPUs (AMD EPYC)."]}}